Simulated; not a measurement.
{"formula": "Ba2FeRuO6", "space_group": "Fm-3m", "property": "effective masses", "method": {"name": "r²SCAN+U without spin–orbit coupling or phonons, as the bare bands' conductivity masses, averaged over each edge's carriers at 300 K", "program": "The DFT code and BoltzTraP2 26.3.1"}, "notes": ["The distance to the next band is the least at one k-point, among the states within 0.1 eV of the edge.", "The masses are averaged over magnetic domains.", "The moments are held in their order, which a real crystal may have lost at 300 K. Another order, even of nearly the same energy, can halve or double a heavy mass.", "These masses can depend strongly on the U, and with the same U two codes differed by a quarter in one of our tests. Real carriers in such a crystal may hop as small polarons, which are left out.", "The remaining notes are on the crystal's structure and ground state.", "r²SCAN+U can choose the wrong magnetic order, or give one to a crystal that really has none."], "caution": "Some of these results are doubtful; see the notes after them.", "values": {"electron_mass_mₑ": 2.3, "electron_density_of_states_mass_mₑ": 7.6, "effective_density_of_conduction_states_at_300_K_per_cm3": 5.3e+20, "distance_to_the_next_conduction_band_of_its_spin_eV": 0.03, "hole_mass_mₑ": 3.5, "hole_density_of_states_mass_mₑ": 8.2, "effective_density_of_valence_states_at_300_K_per_cm3": 5.9e+20, "distance_to_the_next_valence_band_of_its_spin_eV": 0.04}, "structure": {"cell": {"a": 8.026}, "sites": [["Ba", "8c", 0.25, 0.25, 0.25], ["Fe", "4a", 0, 0, 0], ["Ru", "4b", 0.5, 0.5, 0.5], ["O", "24e", 0.2544, 0, 0]], "relaxed_in": "r²SCAN+U (U = 2.5 eV on Fe)", "starting_structure": "a calculated one from the Alexandria database"}, "ground_state": {"method": "r²SCAN+U", "program": "dft", "energy_above_hull_meV_per_atom": 0, "magnetic_order": "antiferromagnetic"}, "notes_on_the_results": {"notes": ["The gap of these bands, 1.10 eV, is well under HSE06's, 2.31, but HSE06 can overstate the gaps of such compounds, so either may be the nearer.", "The magnetic cell is twice as large as the crystal's primitive cell. That folds the bands, so the next band can be the same one, brought from another wavevector.", "The remaining notes are on the crystal's structure and ground state.", "In its magnetic order, a distortion shifts atoms by up to 0.05 Å, which is averaged out in the structure that is given.", "The crystal has moments on Ru, which has no U, and in our tests on such compounds the gap in r²SCAN+U was typically a third of HSE06's.", "The ground state leaves out spin–orbit coupling, which is strong on Ru, and can change or remove the moments, and with them the order and any gap."], "on_the_method": {"known_error": "We have no test on magnets or on bands as narrow as its holes', whose masses depend strongly on the functional and the U, and whose real carriers often hop as small polarons."}}, "run_times": {"this_property": ["r²SCAN+U single point with band energies, 5 runs (20 atoms, 196 k-points, spin-polarised): from 21 s (bands at 32 k-points) to 98 s (bands at 320 k-points) on 16 vCPUs (AMD EPYC), summing to 5.2 min.", "BoltzTraP2, band interpolation and Boltzmann transport (20 atoms, 12 bands, 450 irreducible k-points): 7 s on 4 vCPUs (Intel Xeon).", "Together these used 83 vCPU-minutes."]}}